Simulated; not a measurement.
{"formula": "Mg2NiAu8", "space_group": "Immm", "property": "Mössbauer parameters", "of": {"nucleus": "197Au"}, "method": {"name": "r²SCAN", "program": "dft", "known_error": "Those of linear gold(I) were 11 to 38% too small, and those of square-planar gold(III) up to 1.9 mm/s off, most of all where the measured one is near zero."}, "notes": ["Spin–orbit coupling is left out, which can move the gradients at and beside Au. In our tests it moved some heavy elements' by next to nothing, and Bi's in Bi₂Se₃ by over half.", "The line was fitted to shifts from −1.47 to +2.45 mm/s, so one outside that range may be further off."], "values": {"sites": {"Au1": {"isomer_shift_mm_per_s": null, "quadrupole_splitting_mm_per_s": 0.92, "Vzz_1e21_V_per_m2": 8.68, "asymmetry": 0.15, "Vzz_axis": "along b (towards a neighbouring Au)"}, "Au2": {"isomer_shift_mm_per_s": null, "quadrupole_splitting_mm_per_s": -1.07, "Vzz_1e21_V_per_m2": -10.0, "asymmetry": 0.13, "Vzz_axis": "along c"}, "Au3": {"isomer_shift_mm_per_s": null, "quadrupole_splitting_mm_per_s": -1.72, "Vzz_1e21_V_per_m2": -15.0, "asymmetry": 0.69, "Vzz_axis": "towards a neighbouring Ni"}}}, "structure": {"cell": {"a": 4.499, "b": 6.282, "c": 13.434}, "sites": [["Mg", "4i", 0, 0, 0.3074], ["Ni", "2a", 0, 0, 0], ["Au", "4h", 0, 0.2434, 0.5], ["Au", "4j", 0.5, 0, 0.1785], ["Au", "8l", 0, 0.2765, 0.1352]], "relaxed_in": "r²SCAN", "starting_structure": "a calculated one from the Alexandria database"}, "ground_state": {"method": "r²SCAN", "program": "dft", "energy_above_hull_meV_per_atom": 78, "magnetic_order": "none"}, "notes_on_the_results": {"notes": ["The parameters are for atoms at rest. Velocities are for the γ ray of 77.3 keV. The splitting has the sign of eQVzz, for the ground level's tabulated quadrupole moment Q of +547 mb (Stone, IAEA, INDC(NDS)-0833, 2021). A site's number counts its element's sites in the structure's order.", "At Au1 the isomer shift comes out as +0.97 mm/s.", "At Au2 the isomer shift comes out as +0.84 mm/s.", "At Au3 the isomer shift comes out as +2.49 mm/s.", "By Löwdin's projections in the DFT code, Au1's d orbitals hold 9.79 electrons, and dxy + dx²−y² − (dxz + dyz)/2 − dz² is −0.03, with z along the axis of Vzz; Au2's d orbitals hold 9.79 electrons, and dxy + dx²−y² − (dxz + dyz)/2 − dz² is +0.01, with z along the axis of Vzz; Au3's d orbitals hold 9.79 electrons, and dxy + dx²−y² − (dxz + dyz)/2 − dz² is +0.03, with z along the axis of Vzz. These counts move charge from anions to cations, so they compare only between sites with like neighbours, and to about 0.03 electron. A positive imbalance makes Vzz more positive, but uneven p orbitals, which aren't counted, often outweigh it.", "The isomer shift is against a source in Pt, from the density at the nucleus by a straight line that is fitted to the measured shifts of 12 sites. It misses those by nearly a fifth of their range, so the shift isn't given as a value."]}, "run_times": {"this_property": ["r²SCAN single point with electric field gradients (11 atoms, 960 k-points): 2.2 min on 4 vCPUs (Intel Xeon).", "r²SCAN single point with electric field gradients on a coarser k-mesh as a check (11 atoms, 480 k-points): 35 s on 4 vCPUs (Intel Xeon).", "r²SCAN single point (11 atoms, 480 k-points): 84 s on 4 vCPUs (Intel Xeon).", "Together these used 17 vCPU-minutes."]}}